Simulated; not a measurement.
{"formula": "HfSe2S", "space_group": "P2_1/m", "property": "surface energy and band edges", "of": {"face": "(1 0 0)", "termination": "Se, with S at 0.68 Å beneath it as cut"}, "method": {"name": "r²SCAN+rVV10 on a slab, with HSE06 for the band edges that are marked so", "program": "dft", "known_error": "In our tests on ten faces, ionisation energies were on average 0.4 eV off in HSE06 and 0.8 in r²SCAN, and up to 1.1 and 1.7 too low (MgO), and seven faces' affinities 0.3 and 0.4 eV off on average, and up to 0.9 and 1.2; the surface energy is untested."}, "notes": ["The band edges are the crystal's own, and leave out the face's states in the gap.", "Layers, chains or molecules can stay where the learned potential left them, with forces under the limit, so the outer atoms' moves are unsure.", "The cut breaks 5.8 Hf–S (2.77 Å) bonds per nm², for the two new faces together.", "The slab is bare and stoichiometric. A learned potential (PET-OMat) chose its cut and starting positions, from which r²SCAN+rVV10 relaxed it, with its middle held. A reconstruction may have been missed.", "The values leave out spin–orbit coupling."], "caution": "The crystal's structure or ground state is in some doubt; see the notes after the results.", "structure": {"cell": {"a": 5.252, "b": 3.671, "c": 9.333, "beta": 97.67}, "sites": [["Hf", "2e", 0.2165, 0.25, 0.3534], ["Se", "2e", 0.0535, 0.25, 0.8219], ["Se", "2e", 0.6078, 0.25, 0.8287], ["S", "2e", 0.7377, 0.25, 0.4511]], "relaxed_in": "r²SCAN+rVV10", "starting_structure": "a calculated one from the Open Quantum Materials Database", "slab": {"atoms": 32, "thickness_A": 20.8, "surface_cell": {"a": 3.67, "b": 9.33, "gamma": 90.0}}}, "values": {"surface_energy_J_per_m2": 0.34, "ionisation_energy_eV": 5.4, "electron_affinity_eV": 4.81, "ionisation_energy_hse06_eV": 5.64, "electron_affinity_hse06_eV": 4.56, "gap_at_face_eV": 0.43, "filled_surface_states_above_valence_top_eV": 0.16, "tensile_surface_stress_averaged_over_directions_N_per_m": -0.2, "outer_atoms_move_out_from_slab_middle_A": {"Se": 0.17}}, "ground_state": {"method": "r²SCAN+rVV10", "program": "dft", "energy_above_hull_meV_per_atom": 0, "magnetic_order": "none"}, "notes_on_the_results": {"notes": ["Another cut of this face gives 0.35 J/m².", "The remaining notes are on the crystal's structure and ground state.", "At its size, the gap in r²SCAN+rVV10 is typically 20 to 40% too narrow, by our tests, and can be under half the real one."]}, "run_times": {"this_property": ["The learned potential PET-OMat, first guess at the structure, which DFT may not use (8 atoms): 9 s on 4 vCPUs (AMD EPYC).", "The learned potential PET-OMat, screening and relaxations of candidate slabs, 3 runs (at most 128 atoms): from 23 s (1 face) to 1.9 min (14 faces) on 16 vCPUs (Intel Xeon), summing to 2.8 min.", "r²SCAN+rVV10 relaxation in a fixed cell, 2 runs (cell with vacuum): 50 s (16 atoms, 30 k-points, 4 steps) and 67 s (24 atoms, 18 k-points, 5 steps) on 4 vCPUs (Intel Xeon).", "r²SCAN+rVV10 relaxation in a fixed cell (24 atoms, 18 k-points, cell with vacuum, 6 steps): 4 s on one H100 GPU.", "r²SCAN+rVV10 single point, 6 runs: from 11 s (8 atoms, 168 k-points) to 66 s (24 atoms, 32 k-points, cell with vacuum) on 4 vCPUs, summing to 2.9 min.", "r²SCAN+rVV10 relaxation in a fixed cell, 5 runs (cell with vacuum): from 22 s (24 atoms, 30 k-points, 2 steps) to 60 s (40 atoms, 18 k-points, 5 steps) on 16 vCPUs, summing to 3.6 min.", "r²SCAN+rVV10 single point, 5 runs (cell with vacuum): from 26 s (24 atoms, 48 k-points) to 58 s (40 atoms, 24 k-points) on 16 vCPUs (Intel Xeon), summing to 3.8 min.", "r²SCAN+rVV10 single point, 4 runs (cell with vacuum): from 23 s (16 atoms, 20 k-points) to 54 s (24 atoms, 10 k-points) on 4 vCPUs (Intel Xeon), summing to 2.8 min.", "r²SCAN+rVV10 single point with band energies, 4 runs (cell with vacuum): from 46 s (24 atoms, 48 k-points, bands at 33 k-points) to 2.2 min (32 atoms, 32 k-points, bands at 21 k-points) on 16 vCPUs (Intel Xeon), summing to 6.0 min.", "r²SCAN+rVV10 single point with band energies, 2 runs (8 atoms, bands at 1 k-point): 11 s (80 k-points) and 15 s (120 k-points) on 4 vCPUs (Intel Xeon).", "HSE06 single point with band energies (8 atoms, 80 k-points, bands at 2 k-points): 19 s on 16 vCPUs (AMD EPYC).", "HSE06 single point, 4 runs (cell with vacuum): from 48 s (16 atoms, 20 k-points) to 2.1 min (24 atoms, 10 k-points) on 16 vCPUs (Intel Xeon), summing to 6.6 min.", "Together these used 6.7 vCPU-hours and 4 s of an H100.", "These runs were for 4 cuts of its faces together."]}}